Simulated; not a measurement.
{"formula": "Zr6Ir5Pd", "space_group": "P2/m", "property": "Bader charges", "method": {"name": "r²SCAN, with Bader's analysis of the density", "program": "our DFT code", "known_error": "In our tests on over 100 crystals, our DFT code's and VASP's mean charges of an element differed by 0.01 e in the median, and by about 0.3 e at most, in perchlorates, where our DFT code's match a calculation with all the electrons."}, "notes": ["Sites are numbered by element in the order of the structure's list, and are given only where an element's atoms differ by 0.05 e or more.", "A Bader charge is not an oxidation state: in a salt it's usually smaller, and in an alloy it also counts how the atoms share the space.", "Our own script averages the atoms' charges, and gives any maximum of the density on a bond between two like atoms of a non-metal or metalloid to those atoms.", "Electrons between the atoms, as in an electride, count as an atom's unless the density has a maximum there.", "The values leave out spin–orbit coupling."], "values": {"mean_charges_e": {"Zr": 1.67, "Ir": -1.78, "Pd": -1.13}, "charges_of_unlike_sites_e": {"Ir1": -1.84, "Ir2": -1.68, "Ir3": -1.85}, "mean_basin_volumes_Å3": {"Zr": 12.9, "Ir": 23.5, "Pd": 19.8}}, "structure": {"cell": {"a": 4.591, "b": 6.817, "c": 7.066, "beta": 103.61}, "sites": [["Zr", "2i", 0, 0.2471, 0], ["Zr", "4o", 0.328, 0.2492, 0.6654], ["Ir", "1d", 0.5, 0, 0], ["Ir", "2m", 0.1756, 0, 0.3398], ["Ir", "2n", 0.1701, 0.5, 0.3288], ["Pd", "1e", 0.5, 0.5, 0]], "relaxed_in": "r²SCAN", "starting_structure": "a calculated one from the Alexandria database"}, "ground_state": {"method": "r²SCAN", "program": "our DFT code", "energy_above_hull_meV_per_atom": 99, "magnetic_order": "none"}, "run_times": {"this_property": ["Our DFT code, r²SCAN single point with Bader charges (12 atoms, 440 k-points): 28 s on 16 vCPUs (Intel Xeon)."]}}